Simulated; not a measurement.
{"formula": "IrF4", "space_group": "Fdd2", "property": "surface energy and band edges", "of": {"face": "(0 0 1)", "terminations": ["IrF2, with 2 F at 1.26 Å beneath it as cut", "2 F, with IrF2 at 1.26 Å beneath it as cut"]}, "method": {"name": "r²SCAN on a slab, with HSE06 for the band edges that are marked so", "program": "dft", "known_error": "Magnets with a gap are untested, and on ten faces of other crystals ionisation energies were on average 0.8 eV too low in r²SCAN and 0.4 eV off in HSE06, and up to 1.7 and 1.1 too low."}, "notes": ["The slab was started in the crystal's magnetic order, and no other was tried at the face.", "The band edges given are the crystal's own.", "The surface stress is rough: in our test on one face of a metal, it went from 0.8 to 1.9 N/m with the mesh and the thickness.", "The moments are sizes, for each element's outermost atoms, however deep those lie. Each is within a sphere whose radius is about 0.4 of its atom's shortest bond, so a change in that bond at the face changes the value by that alone.", "The cut parts a slightly buckled plane of atoms, and a face that ends in the whole plane can have very different values.", "The cut breaks 4.5 Ir–F (2.02 Å) bonds per nm², for the two new faces together.", "The slab's two sides differ, so its energy and stress are their means, and any pair of numbers is in the order of the terminations.", "The slab's atoms weren't shaken in DFT, so any distortion that orders the orbitals at the face may have been missed. In our tests with a U on six faces whose ions have a choice of orbitals, shaking lowered two surface energies, by 12 and 23%.", "The slab is bare and stoichiometric. A learned potential (PET-OMat) chose its cut and starting positions, from which r²SCAN relaxed it, with its middle held. A reconstruction may have been missed.", "The remaining notes are on the crystal's structure and ground state.", "The ground state's two gaps alone don't show whether spin–orbit coupling has inverted the bands.", "With spin–orbit coupling a gap in r²SCAN is usually too narrow, unless the bands are inverted, so it needn't be nearer the real one than the gap without.", "The magnetic orders were compared without spin–orbit coupling, which is strong on Ir, and can change which is lowest.", "r²SCAN can choose the wrong magnetic order, or give one to a crystal that really has none."], "caution": "Some of these results are doubtful; see the notes after them.", "structure": {"cell": {"a": 9.235, "b": 9.684, "c": 5.727}, "sites": [["Ir", "8a", 0, 0, 0], ["F", "16b", 0.1246, 0.1688, 0.9963], ["F", "16b", 0.1232, 0.4196, 0.7175]], "relaxed_in": "r²SCAN", "starting_structure": "a calculated one from the Materials Project", "slab": {"atoms": 60, "thickness_A": 17.2, "surface_cell": {"a": 6.69, "b": 6.69, "gamma": 92.7}}}, "values": {"mean_surface_energy_J_per_m2": 0.29, "ionisation_energy_eV": [6.86, 8.74], "electron_affinity_eV": [6.5, 8.38], "ionisation_energy_hse06_eV": [7.29, 10.58], "electron_affinity_hse06_eV": [5.47, 8.77], "work_function_eV": [6.71, 8.58], "mean_tensile_surface_stress_averaged_over_directions_N_per_m": 0.0, "outer_atoms_move_out_from_slab_middle_A": [{"F": -0.01, "Ir": -0.04}, {"F": 0.1}], "moment_within_spheres_of_topmost_atoms_μB": [{"Ir": 0.96}, {"Ir": 0.84}], "their_moment_within_spheres_in_the_crystal_μB": [{"Ir": 0.45}, {"Ir": 0.45}]}, "ground_state": {"method": "r²SCAN", "program": "dft", "energy_above_hull_meV_per_atom": 0, "magnetic_order": "ferromagnetic"}, "notes_on_the_results": {"notes": ["Relaxing moves F atoms by up to 1.3 Å, so the values are of a face that has rearranged, and may no longer end as it was cut.", "The slab has next to no gap. That may be because its faces have states of their own or charge passes between them, but also because its d or f electrons have filled other orbitals than in the crystal, so all its values are doubtful.", "HSE06 was run on a mesh that is coarse for a slab with no gap, so its band edges are less sure.", "HSE06 changes the step in potential across the face by 0.8 eV, far more than usual, so its band edges are less sure.", "The values leave out spin–orbit coupling, which takes the crystal's gap from 0.36 to 0.20 eV, and can move both band edges. If it inverts the bands, the real face may have states that cross the gap.", "The remaining notes are on the crystal's structure and ground state.", "Without a U, the gap in r²SCAN of a compound with moments on an open d shell can be several times too narrow."]}, "run_times": {"this_property": ["The learned potential PET-OMat, first guess at the structure, which DFT may not use (10 atoms): 7 s on 4 vCPUs (Intel Xeon).", "The learned potential PET-OMat, screening and relaxations of candidate slabs, 3 runs (at most 96 atoms): from 1.7 min (1 face) to 4.1 min (13 faces) on 16 vCPUs, summing to 8.8 min.", "r²SCAN relaxation in a fixed cell, 7 runs (spin-polarised, cell with vacuum): from 55 s (40 atoms, 16 k-points, 5 steps) to 4.0 min (50 atoms, 25 k-points, 7 steps) on 16 vCPUs (AMD EPYC), summing to 15 min.", "r²SCAN single point, 11 runs (spin-polarised): from 32 s (40 atoms, 9 k-points, cell with vacuum) to 4.7 min (60 atoms, 81 k-points, cell with vacuum) on 16 vCPUs, summing to 20 min.", "r²SCAN single point, 4 runs (spin-polarised): from 34 s (10 atoms, 252 k-points) to 53 s (30 atoms, 9 k-points, cell with vacuum) on 4 vCPUs (AMD EPYC), summing to 3.0 min.", "r²SCAN single point with band energies, 3 runs (spin-polarised, cell with vacuum): from 2.4 min (60 atoms, 25 k-points, bands at 22 k-points) to 4.3 min (50 atoms, 36 k-points, bands at 38 k-points) on 16 vCPUs (AMD EPYC), summing to 11 min.", "r²SCAN single point with band energies, 2 runs (10 atoms, bands at 1 k-point, spin-polarised): 14 s (63 k-points) and 23 s (189 k-points) on 4 vCPUs (AMD EPYC).", "HSE06 single point with band energies (10 atoms, 63 k-points, bands at 4 k-points, spin-polarised): 47 s on 16 vCPUs (AMD EPYC).", "HSE06 single point, 3 runs (9 k-points, spin-polarised, cell with vacuum): from 25 min (30 atoms) to 61 min (40 atoms) on 16 vCPUs (AMD EPYC), summing to 1.9 h.", "Together these used 46 vCPU-hours.", "These runs were for 3 cuts of its faces together."]}}